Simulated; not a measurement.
{"formula": "CuAu4", "space_group": "I4/mmm", "property": "Bader charges", "method": {"name": "r²SCAN, with Bader's analysis of the density", "program": "our DFT code", "known_error": "In our tests on over 100 crystals, our DFT code's and VASP's mean charges of an element differed by 0.01 e in the median, and by about 0.3 e at most, in perchlorates, where our DFT code's match a calculation with all the electrons."}, "notes": ["Sites are numbered by element in the order of the structure's list, and are given only where an element's atoms differ by 0.05 e or more.", "A Bader charge is not an oxidation state: in a salt it's usually smaller, and in an alloy it also counts how the atoms share the space.", "Our own script averages the atoms' charges, and gives any maximum of the density on a bond between two like atoms of a non-metal or metalloid to those atoms.", "Electrons between the atoms, as in an electride, count as an atom's unless the density has a maximum there.", "The values leave out spin–orbit coupling."], "caution": "The crystal's structure or ground state is in some doubt; see the notes after the results.", "structure": {"cell": {"a": 2.933, "c": 18.982}, "sites": [["Cu", "2a", 0, 0, 0], ["Au", "4e", 0, 0, 0.1963], ["Au", "4e", 0, 0, 0.4121]], "relaxed_in": "r²SCAN", "starting_structure": "a calculated one from the Alexandria database"}, "values": {"mean_charges_e": {"Cu": 0.39, "Au": -0.1}, "charges_of_unlike_sites_e": {"Au1": -0.01, "Au2": -0.19}, "mean_basin_volumes_Å3": {"Cu": 10.8, "Au": 17.7}}, "ground_state": {"method": "r²SCAN", "program": "our DFT code", "energy_above_hull_meV_per_atom": 1, "magnetic_order": "none"}, "notes_on_the_results": {"notes": ["The remaining notes are on the crystal's structure and ground state.", "Learned potentials relaxed some other structures of this formula and put them higher, and DFT didn't calculate them, so one may still be lower."]}, "run_times": {"this_property": ["Our DFT code, r²SCAN single point with Bader charges (5 atoms, 1,152 k-points): 10 s on 4 vCPUs (AMD EPYC)."]}}